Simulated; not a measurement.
{"material": "P4₂/mnm IrO₂(110) on Pm-3m ThRh₃(100)", "family": "joints between two conductors", "design": {"substrate": "ThRh3", "film": "IrO2", "fit": 1}, "method": "One abrupt interface between two stoichiometric slabs in vacuum, at 0 K, with the film strained to the substrate. Each crystal was relaxed beforehand in r²SCAN+rVV10 in VASP. The learned potential PET-MAD ranked its faces and endings, and with D3 chose the arrangement, and but for a ferromagnet set the film's thinning and inner displacements and each slab's far face, which DFT holds as they are. r²SCAN+rVV10 in our DFT code (PAW, 480 eV, dipole correction) relaxed up to 6 Å on each side of the interface, and the same atoms of each slab alone, for up to three pairs of endings. The values are those of the pair with the highest work of separation less what its two cuts cost in the potential.", "check_against_measurements": {"summary": "The works were compared with published values for 30 pairs. The 6 pairs of solid elements, whose values rest on estimated surface energies, were 0.27 J/m² off (root mean square), but the 24 of a metal on a carbide, nitride or boride, mostly measured as liquid drops and then raised by 28% (the median by which the solid metals' calculated surface energies exceed their liquids' measured surface tensions), were 1.3 J/m² too high on average, and their differences hardly beat predicting none (1.15 against 1.26 J/m²). The work functions of 41 faces, nearly all of elements, were 0.31 eV off, and 0.11 eV too low on average. Works between other compounds, and the distance, are unchecked. About a fifth of the library was added after this comparison: most of its magnets, ordered alloys and semimetals, every crystal of over 24 atoms, and those with Pr, Nd or a noble gas.", "properties": {"work of separation": {"bar": "missed, with an error in a change of 1.18 J/m², against a bar of 0.45 and 1.44 for predicting no change", "least_change_taken_as_resolved": "1.45 J/m²"}, "contact potential": {"bar": "missed, with an error in a change of 0.41 eV, against a bar of 0.30 and 0.82 for predicting no change", "least_change_taken_as_resolved": "0.45 eV"}}}, "known_limit": "Where a line on other endings gives only their values, their warnings weren't printed. Such an ending may have a field, charge in its bands, next to no gap or rearranged atoms, as about half of those in a test of junctions did.", "warnings": ["Nothing tests whether the two crystals would react, or whether this interface could be grown. Other faces, endings or oxygen contents can give very different values."], "caution": "Some of these results are doubtful; see the notes after them.", "substrate": {"formula": "ThRh3", "space_group": "Pm-3m", "lattice_lengths_A": [4.095, 4.095, 4.095], "face": "(100)", "cells_in_the_ending": 1, "outer_planes_before_relaxing": "ThRh, Rh₂ at 2.0 Å", "bare_work_function_eV": 3.49}, "film": {"formula": "IrO2", "space_group": "P4_2/mnm", "lattice_lengths_A": [4.47, 4.47, 3.159], "face": "(110)", "cells_in_the_ending": 1, "outer_planes_before_relaxing": "O, Ir₂O₂ at 1.2 Å, O at 2.4 Å", "bare_work_function_eV": 6.11}, "fit": "4 cells of IrO₂(110) on 5 of ThRh₃(100), with [1-1-2] along [012], in 83.8 Å² and 156 atoms; the film is strained by +2.5% and +2.4% in the plane and −0.9% along its normal", "values": {"work_of_separation_J_per_m2": 3.94, "shortest_distance_across_A": 2.3, "contact_potential_eV": 2.62}, "standard_errors": {}, "definitions": {"work_of_separation_J_per_m2": "The energy to part the interface into two relaxed slabs, with the film still strained.", "shortest_distance_across_A": "The shortest distance between an atom of the substrate and one of the film.", "contact_potential_eV": "The film's work function less the substrate's, on the bare faces that join."}, "search": ["the learned potential PET-MAD, with D3's dispersion, relaxed 32 placings of 2 pairs of endings, and has a work of separation of 3.96 J/m² for this one", "ThRh₃ ends, before relaxing and in one cell of its face, in ThRh, Rh₂ at 2.0 Å", "IrO₂ ends, before relaxing and in one cell of its face, in O, Ir₂O₂ at 1.2 Å, O at 2.4 Å"], "other_endings": ["in the same DFT with ThRh₃ ending in Rh₂, ThRh at 2.0 Å, which ranks 1.39 J/m² behind: contact potential +1.23 eV and work of separation 2.55 J/m²"], "bonding": "shortest distance across 2.30 Å (O–Th, the film's atom first); contacts within 1.17 times their covalent radii and 0.7 Å of both atoms' shortest: O–Th 14.3 per nm² at 2.30–2.88 Å, O–Rh 2.4 per nm² at 2.31–2.33 Å, Ir–Rh 4.8 per nm² at 2.69–2.76 Å, Ir–Th 4.8 per nm² at 2.83–2.93 Å", "structure": {"cell_A": [[4.095, 8.19, 0.0], [-8.19, 4.095, 0.0], [0.0, 0.0, 38.4]], "symbols": "Rh Rh Th Rh Rh Rh Th Rh Rh Rh Th Rh Rh Rh Th Rh Rh Rh Th Rh Rh Rh Th Rh Rh Rh Th Rh Rh Rh Th Rh Rh Rh Th Rh Rh Rh Th Rh Rh Rh Th Rh Rh Rh Th Rh Rh Rh Th Rh Rh Rh Th Rh Rh Rh Th Rh O Ir Ir O O O O Ir Ir O O O O Ir Ir O O O O Ir Ir O O O O Ir Ir O O O O Ir Ir O O O O Ir Ir O O O O Ir Ir O O O O Ir Ir O O O O Ir Ir O O O O Ir Ir O O O O Ir Ir O O O O Ir Ir O O O O Ir Ir O O O O Ir Ir O O O O Ir Ir O O O", "substrate_atoms": 60, "positions_from_the_learned_potential_A": [[-4.1, 6.14, 7.5], [-2.04, 4.08, 7.5], [-4.09, 4.09, 9.36], [-2.05, 6.14, 9.43], [-4.09, 6.14, 11.44], [-2.05, 4.09, 11.44], [-4.11, 4.13, 13.46], [-2.05, 6.09, 13.45], [-4.03, 6.14, 15.51], [-1.89, 3.99, 15.64], [-3.98, 4.12, 17.46], [-1.78, 6.16, 17.45], [-4.1, 10.23, 7.5], [-2.04, 8.17, 7.5], [-4.09, 8.19, 9.36], [-2.05, 10.23, 9.43], [-4.09, 10.24, 11.44], [-2.05, 8.18, 11.44], [-4.06, 8.16, 13.44], [-2.05, 10.27, 13.41], [-3.82, 10.12, 15.46], [-1.95, 8.15, 15.5], [-3.81, 7.91, 17.74], [-2.1, 10.22, 17.45], [-0.0, 2.05, 7.5], [-6.14, 4.08, 7.5], [-4.09, 12.28, 9.36], [-6.14, 6.14, 9.43], [0.0, 2.05, 11.44], [-6.14, 4.09, 11.44], [-0.02, 0.03, 13.56], [-6.17, 6.14, 13.55], [0.4, 2.26, 15.82], [-6.26, 4.21, 15.72], [-4.35, 11.75, 17.9], [-6.7, 5.86, 18.08], [-0.0, 6.14, 7.5], [-6.14, 8.17, 7.5], [0.0, 4.09, 9.36], [2.05, 6.14, 9.43], [0.0, 6.14, 11.44], [-6.14, 8.18, 11.44], [0.02, 4.05, 13.46], [2.07, 6.1, 13.4], [-0.16, 6.09, 15.41], [-5.98, 8.3, 15.58], [0.62, 4.78, 17.84], [2.08, 6.98, 15.88], [-0.0, 10.23, 7.5], [2.05, 8.17, 7.5], [0.0, 8.19, 9.36], [-2.05, 2.04, 9.43], [0.0, 10.24, 11.44], [2.05, 8.18, 11.44], [0.05, 8.19, 13.47], [-2.08, 2.08, 13.38], [-4.29, 2.15, 15.44], [-1.93, 1.24, 15.85], [-0.03, 8.53, 17.78], [-1.08, 2.45, 18.04], [-2.4, 9.8, 30.9], [-3.42, 2.64, 29.69], [-1.89, 8.27, 29.78], [0.02, 8.9, 29.82], [-1.75, 1.49, 29.82], [-2.4, 9.8, 28.55], [-3.44, 2.62, 27.78], [-2.4, 9.8, 26.61], [1.18, 9.28, 26.61], [-1.02, 1.73, 26.61], [-0.72, 8.65, 26.61], [-3.43, 2.63, 25.41], [-2.4, 9.79, 24.65], [-3.43, 2.63, 23.46], [-1.89, 8.26, 23.43], [0.0, 8.89, 23.45], [-1.75, 1.49, 23.46], [-2.42, 9.77, 22.22], [-3.4, 2.64, 21.5], [-2.37, 9.83, 20.12], [1.22, 9.26, 20.34], [-1.0, 1.7, 20.11], [-0.71, 8.63, 20.09], [-3.28, 2.56, 18.99], [-1.37, 6.73, 30.9], [1.7, 7.75, 29.69], [-0.86, 5.19, 29.78], [1.05, 5.83, 29.82], [-4.82, 10.7, 29.82], [-1.38, 6.73, 28.55], [1.68, 7.74, 27.78], [-1.38, 6.73, 26.61], [2.2, 6.21, 26.61], [-4.09, 10.94, 26.61], [0.3, 5.58, 26.61], [1.69, 7.75, 25.41], [-1.38, 6.72, 24.65], [1.69, 7.75, 23.48], [-0.86, 5.2, 23.44], [1.03, 5.83, 23.46], [-4.82, 10.69, 23.46], [-1.36, 6.74, 22.22], [1.68, 7.73, 21.54], [-1.41, 6.68, 20.1], [2.21, 6.21, 20.36], [-4.06, 10.97, 20.17], [0.29, 5.55, 20.13], [1.73, 7.71, 19.05], [-0.35, 3.66, 30.9], [-5.47, 8.78, 29.69], [0.16, 2.12, 29.78], [-6.12, 6.85, 29.82], [-3.8, 7.63, 29.82], [-0.35, 3.66, 28.55], [-5.48, 8.77, 27.78], [-0.36, 3.65, 26.61], [-4.96, 7.23, 26.61], [-3.06, 7.87, 26.61], [-6.86, 6.6, 26.61], [-5.47, 8.77, 25.41], [-0.35, 3.65, 24.65], [-5.47, 8.77, 23.47], [0.15, 2.12, 23.46], [-6.13, 6.84, 23.46], [-3.78, 7.62, 23.45], [-0.3, 3.69, 22.28], [-5.45, 8.78, 21.54], [-0.41, 3.62, 20.26], [-4.98, 7.26, 20.34], [-3.07, 7.88, 20.07], [-6.87, 6.63, 20.15], [-5.5, 8.83, 19.03], [-7.52, 4.68, 30.9], [-4.45, 5.71, 29.69], [-2.91, 11.34, 29.78], [-5.1, 3.78, 29.82], [-2.77, 4.56, 29.82], [-7.52, 4.68, 28.55], [-4.46, 5.7, 27.78], [-7.52, 4.68, 26.61], [-3.94, 4.16, 26.61], [-2.04, 4.8, 26.61], [-5.84, 3.53, 26.61], [-4.45, 5.7, 25.41], [-7.52, 4.67, 24.65], [-4.45, 5.69, 23.46], [-2.92, 11.31, 23.45], [-5.12, 3.77, 23.44], [-2.76, 4.56, 23.45], [-7.59, 4.64, 22.29], [-4.46, 5.7, 21.5], [-7.45, 4.71, 20.29], [-3.94, 4.16, 20.32], [-2.06, 4.77, 20.2], [-5.82, 3.54, 20.25], [-4.63, 5.74, 18.99]], "relaxed_positions_A": [[-4.1, 6.14, 7.5], [-2.04, 4.08, 7.5], [-4.09, 4.09, 9.36], [-2.05, 6.14, 9.43], [-4.09, 6.14, 11.44], [-2.05, 4.09, 11.44], [-4.14, 4.14, 13.49], [-2.04, 6.08, 13.44], [-4.07, 6.14, 15.53], [-1.93, 3.96, 15.56], [-4.07, 4.07, 17.49], [-1.75, 5.99, 17.53], [-4.1, 10.23, 7.5], [-2.04, 8.17, 7.5], [-4.09, 8.19, 9.36], [-2.05, 10.23, 9.43], [-4.09, 10.24, 11.44], [-2.05, 8.18, 11.44], [-4.05, 8.15, 13.45], [-2.06, 10.25, 13.4], [-3.84, 10.09, 15.49], [-1.96, 8.1, 15.51], [-3.72, 7.89, 17.77], [-2.05, 10.18, 17.46], [-0.0, 2.05, 7.5], [-6.14, 4.08, 7.5], [-4.09, 12.28, 9.36], [-6.14, 6.14, 9.43], [0.0, 2.05, 11.44], [-6.14, 4.09, 11.44], [-0.06, 0.03, 13.59], [-6.19, 6.14, 13.52], [0.39, 2.21, 15.84], [-6.23, 4.15, 15.64], [-4.28, 11.91, 17.87], [-6.4, 5.81, 17.91], [-0.0, 6.14, 7.5], [-6.14, 8.17, 7.5], [0.0, 4.09, 9.36], [2.05, 6.14, 9.43], [0.0, 6.14, 11.44], [-6.14, 8.18, 11.44], [0.02, 4.04, 13.47], [2.06, 6.08, 13.38], [-0.18, 6.06, 15.45], [-5.96, 8.28, 15.54], [0.77, 4.69, 17.84], [2.07, 6.96, 15.9], [-0.0, 10.23, 7.5], [2.05, 8.17, 7.5], [0.0, 8.19, 9.36], [-2.05, 2.04, 9.43], [0.0, 10.24, 11.44], [2.05, 8.18, 11.44], [0.04, 8.16, 13.5], [-2.13, 2.09, 13.36], [-4.26, 2.1, 15.41], [-1.92, 1.24, 15.84], [-0.0, 8.46, 17.82], [-1.24, 2.81, 17.89], [-2.32, 9.88, 30.9], [-3.34, 2.72, 29.69], [-1.8, 8.35, 29.78], [0.1, 8.98, 29.82], [-1.67, 1.57, 29.82], [-2.32, 9.88, 28.55], [-3.35, 2.71, 27.78], [-2.32, 9.88, 26.61], [1.26, 9.36, 26.61], [-0.93, 1.81, 26.62], [-0.64, 8.73, 26.61], [-3.34, 2.71, 25.41], [-2.32, 9.87, 24.65], [-3.34, 2.71, 23.49], [-1.81, 8.34, 23.44], [0.1, 8.98, 23.47], [-1.66, 1.57, 23.47], [-2.34, 9.86, 22.24], [-3.31, 2.71, 21.56], [-2.28, 9.92, 20.12], [1.32, 9.36, 20.4], [-0.9, 1.79, 20.16], [-0.61, 8.72, 20.15], [-3.22, 2.69, 19.12], [-1.29, 6.81, 30.9], [1.78, 7.84, 29.69], [-0.78, 5.28, 29.78], [1.13, 5.91, 29.82], [-4.74, 10.78, 29.82], [-1.29, 6.81, 28.55], [1.76, 7.82, 27.78], [-1.3, 6.81, 26.61], [2.29, 6.29, 26.61], [-4.01, 11.02, 26.62], [0.38, 5.66, 26.61], [1.77, 7.83, 25.41], [-1.3, 6.8, 24.65], [1.78, 7.83, 23.48], [-0.78, 5.28, 23.46], [1.12, 5.91, 23.48], [-4.73, 10.77, 23.48], [-1.27, 6.83, 22.24], [1.79, 7.82, 21.56], [-1.3, 6.77, 20.14], [2.3, 6.3, 20.38], [-3.97, 11.07, 20.15], [0.39, 5.63, 20.13], [1.84, 7.84, 19.11], [-0.27, 3.74, 30.9], [-5.39, 8.86, 29.69], [0.24, 2.2, 29.78], [-6.04, 6.93, 29.82], [-3.71, 7.71, 29.82], [-0.27, 3.74, 28.55], [-5.4, 8.85, 27.78], [-0.27, 3.74, 26.61], [-4.88, 7.32, 26.61], [-2.98, 7.95, 26.62], [-6.78, 6.68, 26.61], [-5.39, 8.85, 25.41], [-0.27, 3.73, 24.65], [-5.39, 8.85, 23.48], [0.24, 2.2, 23.47], [-6.05, 6.92, 23.47], [-3.71, 7.7, 23.47], [-0.2, 3.77, 22.29], [-5.39, 8.86, 21.55], [-0.33, 3.7, 20.27], [-4.9, 7.33, 20.4], [-2.98, 7.97, 20.13], [-6.78, 6.72, 20.16], [-5.38, 8.88, 19.08], [-7.44, 4.76, 30.9], [-4.36, 5.79, 29.69], [-2.83, 11.42, 29.78], [-5.01, 3.86, 29.82], [-2.69, 4.64, 29.82], [-7.44, 4.76, 28.55], [-4.38, 5.78, 27.78], [-7.44, 4.76, 26.61], [-3.86, 4.24, 26.61], [-1.96, 4.88, 26.62], [-5.76, 3.61, 26.61], [-4.37, 5.78, 25.41], [-7.44, 4.76, 24.65], [-4.37, 5.78, 23.49], [-2.83, 11.39, 23.45], [-5.03, 3.85, 23.47], [-2.68, 4.64, 23.47], [-7.5, 4.72, 22.28], [-4.38, 5.78, 21.55], [-7.34, 4.82, 20.27], [-3.83, 4.24, 20.4], [-1.97, 4.87, 20.26], [-5.71, 3.62, 20.3], [-4.42, 5.79, 19.11]], "largest_force_eV_per_A": 0.073}, "notes_on_the_results": {"warnings": ["The interface has rearranged, moving an atom of Rh in ThRh₃ by 1.9 Å. The work includes that, and another search could end elsewhere."]}, "run_times": ["structure search with the learned potential PET-MAD and D3 (156 atoms): 332 s on 16 vCPUs (Intel Xeon).", "r²SCAN+rVV10 relaxation of a slab in our DFT code, 5 runs (60 to 156 atoms): 32 to 687 s each on 16 vCPUs (AMD EPYC, Intel Xeon).", "r²SCAN+rVV10 single point of a slab in our DFT code, 2 runs (156 atoms): 219 to 589 s each on 60 vCPUs (AMD EPYC, Intel Xeon).", "r²SCAN+rVV10 single point of a slab in our DFT code, 3 runs (60 to 96 atoms): 41 to 109 s each on 16 vCPUs (AMD EPYC, Intel Xeon)."]}